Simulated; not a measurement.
{"material": "amorphous La₀.₈Ga₀.₂O₁.₅ on 4H-SiC", "family": "amorphous insulators on GaN and silicon carbide", "design": {"channel": "4H-SiC", "host": "La", "guest": "Ga", "share": 0.2, "nitrogen": 0}, "what": "one periodic stack of amorphous La₀.₈Ga₀.₂O₁.₅ and 4H-SiC(0001), with two interfaces", "formula": "Ga7La29C120H24O66Si120", "method": "Quenched from the melt with the learned potential PET-MAD, and partly relaxed in r²SCAN with the channel's inner planes held. The barriers use this stack's line-up, HSE06 edges for the channel, and dielectric-dependent PBE0 edges for the vibrating glass. The channel is two mirrored halves, whose backs are capped with hydrogen and face each other across a gap.", "check_against_measurements": {"summary": "Barriers for holes were compared with 18 photoemission values from three groups, mostly of simple oxides on GaN. A change of insulator within one group's values was 0.63 eV off, against 1.03 eV for predicting no change, but among the metal oxides alone it was hardly better than predicting no change. Barriers for electrons failed the same check (1.6 eV off, no better than no change), and oxynitrides, the interface's own dipole and the other properties are unchecked.", "properties": {"barrier for holes": {"bar": "missed, with an error in a change of 0.63 eV, where 0.5 was allowed and predicting no change gives 1.03", "least_change_taken_as_resolved": "0.65 eV"}}, "failed": {"barrier for electrons": "an error in a change of 1.63 eV, against a bar of 0.50 and 1.60 for predicting no change"}}, "known_limit": "Against 12 measured cases on GaN and SiC, ten of this method's conduction edges were within about 0.8 eV, as often high as low. MgO's was about 3 eV too low, and that of an oxide of Al and Ti 1.5 eV too high. So a change in the barrier for electrons between insulators was no better than predicting none.", "caveats": ["By our own rule, a cell is partly crystallised if its cations' strongest Bragg peak is over half a perfect crystal's. Glassy ones have 0.15 to 0.4 of it, and some lie between.", "The hybrid's gaps of these glasses can miss those of real films by about 2 eV either way. Silica's is 9.9 eV against a measured 8.9 (Afanas'ev and Stesmans, 2000), and MgO's barriers on GaN are 2.3 eV for holes and 0.1 for electrons, against a measured 1.2 and 2.8 (Supardan and colleagues, 2019)."], "quench_ps": 14.1, "partly_crystallised": false, "strongest_bragg_peak_of_the_cations": 0.383, "barriers_ev": {"electrons": -0.155, "holes": 2.188}, "r2scan_gap_at_one_k_point_ev": 2.165, "largest_force_left_ev_angstrom": 0.977, "structure_from_learned_potential": {"lattice_angstrom": [[9.228, 5.328, 0.0], [-9.228, 5.328, 0.0], [0.0, 0.0, 45.9]], "sites_fractional": [["Si", 0.9969, 0.4997, 0.5953], ["Si", 0.1677, 0.8352, 0.5953], ["Si", 0.0007, 0.001, 0.5958], ["Si", 0.1687, 0.3385, 0.5977], ["Si", 0.3318, 0.6679, 0.5966], ["Si", 0.3278, 0.1655, 0.5971], ["Si", 0.4984, 0.5024, 0.5994], ["Si", 0.6674, 0.8362, 0.5977], ["Si", 0.4977, 0.0019, 0.597], ["Si", 0.6649, 0.3344, 0.5976], ["Si", 0.837, 0.672, 0.5976], ["Si", 0.8326, 0.1681, 0.5985], ["C", 0.1659, 0.6672, 0.5824], ["C", 0.3322, 0.0018, 0.5825], ["C", 0.1651, 0.1704, 0.5829], ["C", 0.3349, 0.5031, 0.5835], ["C", 0.4994, 0.8342, 0.5835], ["C", 0.4978, 0.335, 0.5844], ["C", 0.6668, 0.6675, 0.5845], ["C", 0.8331, 0.0022, 0.5835], ["C", 0.667, 0.1687, 0.5836], ["C", 0.831, 0.502, 0.5832], ["C", 0.0012, 0.8348, 0.5822], ["C", 0.9993, 0.3335, 0.5835], ["Si", 0.1667, 0.6667, 0.5418], ["Si", 0.3333, 0.0006, 0.542], ["Si", 0.1664, 0.1676, 0.5422], ["Si", 0.3339, 0.5004, 0.5425], ["Si", 0.5, 0.8334, 0.5425], ["Si", 0.4996, 0.3339, 0.5429], ["Si", 0.6664, 0.6664, 0.5429], ["Si", 0.833, 0.0006, 0.5425], ["Si", 0.6669, 0.1671, 0.5426], ["Si", 0.8324, 0.5003, 0.5423], ["Si", 1.0, 0.8334, 0.5418], ["Si", 0.9996, 0.3326, 0.5424], ["C", 0.1667, 0.5, 0.5286], ["C", 0.3333, 0.8333, 0.5286], ["C", 0.1667, 1.0, 0.5286], ["C", 0.3333, 0.3333, 0.5286], ["C", 0.5, 0.6667, 0.5286], ["C", 0.5, 0.1667, 0.5286], ["C", 0.6667, 0.5, 0.5286], ["C", 0.8333, 0.8333, 0.5286], ["C", 0.6667, 1.0, 0.5286], ["C", 0.8333, 0.3333, 0.5286], ["C", 0.0, 0.6667, 0.5286], ["C", 0.0, 0.1667, 0.5286], ["Si", 0.1667, 0.5, 0.4873], ["Si", 0.3333, 0.8333, 0.4873], ["Si", 0.1667, 1.0, 0.4873], ["Si", 0.3333, 0.3333, 0.4873], ["Si", 0.5, 0.6667, 0.4873], ["Si", 0.5, 0.1667, 0.4873], ["Si", 0.6667, 0.5, 0.4873], ["Si", 0.8333, 0.8333, 0.4873], ["Si", 0.6667, 1.0, 0.4873], ["Si", 0.8333, 0.3333, 0.4873], ["Si", 0.0, 0.6667, 0.4873], ["Si", 0.0, 0.1667, 0.4873], ["C", 0.1667, 0.6667, 0.4736], ["C", 0.3333, 0.0, 0.4736], ["C", 0.1667, 0.1667, 0.4736], ["C", 0.3333, 0.5, 0.4736], ["C", 0.5, 0.8333, 0.4736], ["C", 0.5, 0.3333, 0.4736], ["C", 0.6667, 0.6667, 0.4736], ["C", 0.8333, 0.0, 0.4736], ["C", 0.6667, 0.1667, 0.4736], ["C", 0.8333, 0.5, 0.4736], ["C", 0.0, 0.8333, 0.4736], ["C", 0.0, 0.3333, 0.4736], ["Si", 0.1667, 0.6667, 0.4325], ["Si", 0.3333, 0.0, 0.4325], ["Si", 0.1667, 0.1667, 0.4325], ["Si", 0.3333, 0.5, 0.4325], ["Si", 0.5, 0.8333, 0.4325], ["Si", 0.5, 0.3333, 0.4325], ["Si", 0.6667, 0.6667, 0.4325], ["Si", 0.8333, 0.0, 0.4325], ["Si", 0.6667, 0.1667, 0.4325], ["Si", 0.8333, 0.5, 0.4325], ["Si", 0.0, 0.8333, 0.4325], ["Si", 0.0, 0.3333, 0.4325], ["C", 1.0, 0.5, 0.4189], ["C", 0.1667, 0.8333, 0.4189], ["C", 0.0, 0.0, 0.4189], ["C", 0.1667, 0.3333, 0.4189], ["C", 0.3333, 0.6667, 0.4189], ["C", 0.3333, 0.1667, 0.4189], ["C", 0.5, 0.5, 0.4189], ["C", 0.6667, 0.8333, 0.4189], ["C", 0.5, 1.0, 0.4189], ["C", 0.6667, 0.3333, 0.4189], ["C", 0.8333, 0.6667, 0.4189], ["C", 0.8333, 0.1667, 0.4189], ["Si", 1.0, 0.5, 0.3776], ["Si", 0.1667, 0.8333, 0.3776], ["Si", 0.0, 0.0, 0.3776], ["Si", 0.1667, 0.3333, 0.3776], ["Si", 0.3333, 0.6667, 0.3776], ["Si", 0.3333, 0.1667, 0.3776], ["Si", 0.5, 0.5, 0.3776], ["Si", 0.6667, 0.8333, 0.3776], ["Si", 0.5, 1.0, 0.3776], ["Si", 0.6667, 0.3333, 0.3776], ["Si", 0.8333, 0.6667, 0.3776], ["Si", 0.8333, 0.1667, 0.3776], ["C", 0.1667, 0.6667, 0.3639], ["C", 0.3333, 0.0, 0.3639], ["C", 0.1667, 0.1667, 0.3639], ["C", 0.3333, 0.5, 0.3639], ["C", 0.5, 0.8333, 0.3639], ["C", 0.5, 0.3333, 0.3639], ["C", 0.6667, 0.6667, 0.3639], ["C", 0.8333, 0.0, 0.3639], ["C", 0.6667, 0.1667, 0.3639], ["C", 0.8333, 0.5, 0.3639], ["C", 0.0, 0.8333, 0.3639], ["C", 0.0, 0.3333, 0.3639], ["H", 0.1667, 0.6667, 0.3406], ["H", 0.3333, 0.0, 0.3406], ["H", 0.1667, 0.1667, 0.3406], ["H", 0.3333, 0.5, 0.3406], ["H", 0.5, 0.8333, 0.3406], ["H", 0.5, 0.3333, 0.3406], ["H", 0.6667, 0.6667, 0.3406], ["H", 0.8333, 0.0, 0.3406], ["H", 0.6667, 0.1667, 0.3406], ["H", 0.8333, 0.5, 0.3406], ["H", 0.0, 0.8333, 0.3406], ["H", 0.0, 0.3333, 0.3406], ["Si", 0.0053, 0.5028, 0.9991], ["Si", 0.1686, 0.8351, 0.9998], ["Si", 0.0014, 0.0063, 0.9994], ["Si", 0.1686, 0.3364, 0.9991], ["Si", 0.3353, 0.6681, 0.0002], ["Si", 0.3339, 0.1679, 0.0003], ["Si", 0.5023, 0.5, 0.9992], ["Si", 0.6678, 0.8378, 0.0003], ["Si", 0.4989, 0.0019, 0.0007], ["Si", 0.6724, 0.3383, 0.999], ["Si", 0.8362, 0.6733, 0.9978], ["Si", 0.8363, 0.1716, 0.0017], ["C", 0.1691, 0.6689, 0.0136], ["C", 0.3337, 0.0015, 0.014], ["C", 0.1682, 0.1702, 0.0136], ["C", 0.3359, 0.5014, 0.0133], ["C", 0.5009, 0.8359, 0.0139], ["C", 0.5033, 0.3347, 0.0132], ["C", 0.6683, 0.6698, 0.0125], ["C", 0.8343, 0.0028, 0.0141], ["C", 0.6672, 0.1694, 0.0137], ["C", 0.8377, 0.5058, 0.0124], ["C", 0.0017, 0.8377, 0.0127], ["C", 0.003, 0.3366, 0.0138], ["Si", 0.1668, 0.6668, 0.0547], ["Si", 0.3333, 0.0001, 0.055], ["Si", 0.1668, 0.1673, 0.0547], ["Si", 0.3337, 0.4999, 0.0546], ["Si", 0.5001, 0.8336, 0.055], ["Si", 0.5007, 0.3337, 0.0545], ["Si", 0.6671, 0.6671, 0.0543], ["Si", 0.8336, 0.0002, 0.0551], ["Si", 0.6665, 0.1673, 0.0549], ["Si", 0.8342, 0.5014, 0.0541], ["Si", 0.0, 0.8338, 0.0543], ["Si", 0.0008, 0.3342, 0.0549], ["C", 0.1667, 0.5, 0.0685], ["C", 0.3333, 0.8333, 0.0685], ["C", 0.1667, 1.0, 0.0685], ["C", 0.3333, 0.3333, 0.0685], ["C", 0.5, 0.6667, 0.0685], ["C", 0.5, 0.1667, 0.0685], ["C", 0.6667, 0.5, 0.0685], ["C", 0.8333, 0.8333, 0.0685], ["C", 0.6667, 1.0, 0.0685], ["C", 0.8333, 0.3333, 0.0685], ["C", 0.0, 0.6667, 0.0685], ["C", 0.0, 0.1667, 0.0685], ["Si", 0.1667, 0.5, 0.1097], ["Si", 0.3333, 0.8333, 0.1097], ["Si", 0.1667, 1.0, 0.1097], ["Si", 0.3333, 0.3333, 0.1097], ["Si", 0.5, 0.6667, 0.1097], ["Si", 0.5, 0.1667, 0.1097], ["Si", 0.6667, 0.5, 0.1097], ["Si", 0.8333, 0.8333, 0.1097], ["Si", 0.6667, 1.0, 0.1097], ["Si", 0.8333, 0.3333, 0.1097], ["Si", 0.0, 0.6667, 0.1097], ["Si", 0.0, 0.1667, 0.1097], ["C", 0.1667, 0.6667, 0.1234], ["C", 0.3333, 0.0, 0.1234], ["C", 0.1667, 0.1667, 0.1234], ["C", 0.3333, 0.5, 0.1234], ["C", 0.5, 0.8333, 0.1234], ["C", 0.5, 0.3333, 0.1234], ["C", 0.6667, 0.6667, 0.1234], ["C", 0.8333, 0.0, 0.1234], ["C", 0.6667, 0.1667, 0.1234], ["C", 0.8333, 0.5, 0.1234], ["C", 0.0, 0.8333, 0.1234], ["C", 0.0, 0.3333, 0.1234], ["Si", 0.1667, 0.6667, 0.1646], ["Si", 0.3333, 0.0, 0.1646], ["Si", 0.1667, 0.1667, 0.1646], ["Si", 0.3333, 0.5, 0.1646], ["Si", 0.5, 0.8333, 0.1646], ["Si", 0.5, 0.3333, 0.1646], ["Si", 0.6667, 0.6667, 0.1646], ["Si", 0.8333, 0.0, 0.1646], ["Si", 0.6667, 0.1667, 0.1646], ["Si", 0.8333, 0.5, 0.1646], ["Si", 0.0, 0.8333, 0.1646], ["Si", 0.0, 0.3333, 0.1646], ["C", 1.0, 0.5, 0.1782], ["C", 0.1667, 0.8333, 0.1782], ["C", 0.0, 0.0, 0.1782], ["C", 0.1667, 0.3333, 0.1782], ["C", 0.3333, 0.6667, 0.1782], ["C", 0.3333, 0.1667, 0.1782], ["C", 0.5, 0.5, 0.1782], ["C", 0.6667, 0.8333, 0.1782], ["C", 0.5, 1.0, 0.1782], ["C", 0.6667, 0.3333, 0.1782], ["C", 0.8333, 0.6667, 0.1782], ["C", 0.8333, 0.1667, 0.1782], ["Si", 1.0, 0.5, 0.2194], ["Si", 0.1667, 0.8333, 0.2194], ["Si", 0.0, 0.0, 0.2194], ["Si", 0.1667, 0.3333, 0.2194], ["Si", 0.3333, 0.6667, 0.2194], ["Si", 0.3333, 0.1667, 0.2194], ["Si", 0.5, 0.5, 0.2194], ["Si", 0.6667, 0.8333, 0.2194], ["Si", 0.5, 1.0, 0.2194], ["Si", 0.6667, 0.3333, 0.2194], ["Si", 0.8333, 0.6667, 0.2194], ["Si", 0.8333, 0.1667, 0.2194], ["C", 0.1667, 0.6667, 0.2332], ["C", 0.3333, 0.0, 0.2332], ["C", 0.1667, 0.1667, 0.2332], ["C", 0.3333, 0.5, 0.2332], ["C", 0.5, 0.8333, 0.2332], ["C", 0.5, 0.3333, 0.2332], ["C", 0.6667, 0.6667, 0.2332], ["C", 0.8333, 0.0, 0.2332], ["C", 0.6667, 0.1667, 0.2332], ["C", 0.8333, 0.5, 0.2332], ["C", 0.0, 0.8333, 0.2332], ["C", 0.0, 0.3333, 0.2332], ["H", 0.1667, 0.6667, 0.2565], ["H", 0.3333, 0.0, 0.2565], ["H", 0.1667, 0.1667, 0.2565], ["H", 0.3333, 0.5, 0.2565], ["H", 0.5, 0.8333, 0.2565], ["H", 0.5, 0.3333, 0.2565], ["H", 0.6667, 0.6667, 0.2565], ["H", 0.8333, 0.0, 0.2565], ["H", 0.6667, 0.1667, 0.2565], ["H", 0.8333, 0.5, 0.2565], ["H", 0.0, 0.8333, 0.2565], ["H", 0.0, 0.3333, 0.2565], ["La", 0.2377, 0.7207, 0.7927], ["O", 0.0059, 0.9917, 0.6309], ["O", 0.0773, 0.7532, 0.9072], ["La", 0.9828, 0.9002, 0.7615], ["La", 0.049, 0.1627, 0.6689], ["La", 0.698, 0.7028, 0.671], ["La", 0.4644, 0.5222, 0.7948], ["O", 0.1639, 0.8233, 0.6312], ["O", 0.4996, 0.9992, 0.9643], ["O", 0.6574, 0.5027, 0.8049], ["O", 0.4698, 0.6803, 0.6829], ["O", 0.4857, 0.7595, 0.789], ["O", 0.9547, 0.5915, 0.831], ["O", 0.4046, 0.0361, 0.9076], ["O", 0.8575, 0.1799, 0.6927], ["O", 0.7962, 0.3736, 0.8857], ["La", 0.6241, 0.9859, 0.6676], ["Ga", 0.6668, 0.0184, 0.9492], ["O", 0.0141, 0.5018, 0.9636], ["O", 0.3388, 0.6685, 0.9646], ["O", 0.3055, 0.855, 0.8375], ["La", 0.7344, 0.7708, 0.9205], ["O", 0.8374, 0.6836, 0.9618], ["La", 0.3472, 0.1005, 0.8141], ["O", 0.8863, 0.6677, 0.7431], ["Ga", 0.8375, 0.066, 0.7272], ["La", 0.0924, 0.6162, 0.7227], ["O", 0.304, 0.3688, 0.686], ["La", 0.463, 0.2774, 0.6681], ["O", 0.6669, 0.3378, 0.633], ["La", 0.828, 0.368, 0.6703], ["O", 0.7297, 0.0616, 0.9121], ["O", 0.1414, 0.0424, 0.8481], ["O", 0.6955, 0.4899, 0.6884], ["La", 0.0894, 0.3175, 0.785], ["O", 0.2723, 0.2666, 0.9112], ["La", 0.5028, 0.7498, 0.7332], ["O", 0.3127, 0.1564, 0.6319], ["O", 0.6689, 0.8544, 0.9641], ["La", 0.8048, 0.4198, 0.789], ["O", 0.8809, 0.2663, 0.8131], ["O", 0.6829, 0.3438, 0.9632], ["Ga", 0.3613, 0.3903, 0.7254], ["O", 0.1569, 0.5255, 0.68], ["La", 0.3121, 0.8015, 0.9272], ["La", 0.6859, 0.5111, 0.8569], ["Ga", 0.0259, 0.8396, 0.6551], ["O", 0.993, 0.5016, 0.6307], ["O", 0.7248, 0.8814, 0.7055], ["La", 0.9914, 0.1986, 0.9259], ["O", 0.854, 0.6918, 0.6331], ["O", 0.3301, 0.1607, 0.9649], ["O", 0.4923, 0.001, 0.6316], ["O", 0.2809, 0.2805, 0.8043], ["La", 0.2738, 0.2962, 0.8607], ["O", 0.7161, 0.3567, 0.741], ["O", 0.5056, 0.7455, 0.9069], ["O", 0.6466, 0.0091, 0.7444], ["O", 0.8341, 0.1702, 0.6342], ["La", 0.6824, 0.0138, 0.7964], ["O", 0.6422, 0.96, 0.8475], ["La", 0.0153, 0.4356, 0.8566], ["O", 0.9532, 0.983, 0.9055], ["La", 0.3514, 0.5089, 0.9305], ["La", 0.8832, 0.5355, 0.9307], ["O", 0.0368, 0.6919, 0.6781], ["O", 0.176, 0.8381, 0.9643], ["La", 0.8922, 0.9987, 0.8534], ["Ga", 0.7125, 0.5187, 0.7286], ["O", 0.2192, 0.5654, 0.8902], ["O", 0.2779, 0.4614, 0.7502], ["O", 0.0048, 0.9373, 0.6852], ["Ga", 0.1452, 0.6494, 0.6517], ["La", 0.5007, 0.2862, 0.9298], ["O", 0.4916, 0.5075, 0.6353], ["O", 0.2153, 0.5134, 0.8204], ["O", 0.1802, 0.9167, 0.782], ["O", 0.0274, 0.2349, 0.8718], ["O", 0.637, 0.5234, 0.9086], ["La", 0.1493, 0.9944, 0.9306], ["O", 0.8313, 0.1705, 0.9659], ["O", 0.3062, 0.7896, 0.7387], ["O", 0.3665, 0.2227, 0.7252], ["La", 0.0753, 0.805, 0.8586], ["O", 0.1791, 0.3515, 0.6331], ["O", 0.4739, 0.5347, 0.8479], ["La", 0.4254, 0.7177, 0.8579], ["O", 0.3125, 0.6602, 0.6325], ["O", 0.045, 0.5093, 0.7691], ["Ga", 0.322, 0.5223, 0.6617], ["O", 0.4853, 0.2501, 0.8564], ["O", 0.1662, 0.3397, 0.9635], ["La", 0.6055, 0.1241, 0.876], ["O", 0.8932, 0.9828, 0.7974], ["O", 0.8259, 0.7616, 0.8655], ["O", 0.5547, 0.543, 0.7371], ["O", 0.5633, 0.1514, 0.7902], ["O", 0.5032, 0.4926, 0.9636], ["La", 0.5054, 0.1235, 0.7384], ["O", 0.5776, 0.1599, 0.6884], ["O", 0.6711, 0.842, 0.6329], ["O", 0.999, 0.0184, 0.9638]]}, "structure_after_r2scan": {"lattice_angstrom": [[9.228, 5.328, 0.0], [-9.228, 5.328, 0.0], [0.0, 0.0, 45.9]], "sites_fractional": [["Si", 0.9964, 0.4966, 0.5948], ["Si", 0.1678, 0.8322, 0.5956], ["Si", 0.0, 0.9954, 0.5968], ["Si", 0.1681, 0.335, 0.5966], ["Si", 0.3312, 0.666, 0.5963], ["Si", 0.3264, 0.1636, 0.5972], ["Si", 0.498, 0.4983, 0.5983], ["Si", 0.6677, 0.831, 0.5975], ["Si", 0.498, 0.0058, 0.5969], ["Si", 0.6657, 0.3318, 0.5974], ["Si", 0.838, 0.6687, 0.5976], ["Si", 0.8348, 0.1648, 0.5984], ["C", 0.1657, 0.6647, 0.5826], ["C", 0.331, 0.0001, 0.5827], ["C", 0.1632, 0.166, 0.5832], ["C", 0.3348, 0.5015, 0.5834], ["C", 0.4999, 0.835, 0.5847], ["C", 0.4975, 0.3315, 0.5844], ["C", 0.6673, 0.6641, 0.5844], ["C", 0.8334, 0.998, 0.5841], ["C", 0.6688, 0.1671, 0.5837], ["C", 0.8309, 0.4996, 0.5833], ["C", 0.0014, 0.8319, 0.5827], ["C", 0.9994, 0.331, 0.5832], ["Si", 0.1667, 0.6664, 0.5417], ["Si", 0.3329, 0.0003, 0.542], ["Si", 0.1658, 0.1664, 0.5422], ["Si", 0.3339, 0.5003, 0.5422], ["Si", 0.5002, 0.8339, 0.5427], ["Si", 0.4995, 0.333, 0.5427], ["Si", 0.6668, 0.6658, 0.5427], ["Si", 0.8334, 0.9999, 0.5426], ["Si", 0.6674, 0.1668, 0.5425], ["Si", 0.8323, 0.5, 0.5422], ["Si", 0.0001, 0.833, 0.5419], ["Si", 0.9995, 0.3322, 0.5422], ["C", 0.1667, 0.5, 0.5286], ["C", 0.3333, 0.8333, 0.5286], ["C", 0.1667, 1.0, 0.5286], ["C", 0.3333, 0.3333, 0.5286], ["C", 0.5, 0.6667, 0.5286], ["C", 0.5, 0.1667, 0.5286], ["C", 0.6667, 0.5, 0.5286], ["C", 0.8333, 0.8333, 0.5286], ["C", 0.6667, 1.0, 0.5286], ["C", 0.8333, 0.3333, 0.5286], ["C", 0.0, 0.6667, 0.5286], ["C", 0.0, 0.1667, 0.5286], ["Si", 0.1667, 0.5, 0.4873], ["Si", 0.3333, 0.8333, 0.4873], ["Si", 0.1667, 1.0, 0.4873], ["Si", 0.3333, 0.3333, 0.4873], ["Si", 0.5, 0.6667, 0.4873], ["Si", 0.5, 0.1667, 0.4873], ["Si", 0.6667, 0.5, 0.4873], ["Si", 0.8333, 0.8333, 0.4873], ["Si", 0.6667, 1.0, 0.4873], ["Si", 0.8333, 0.3333, 0.4873], ["Si", 0.0, 0.6667, 0.4873], ["Si", 0.0, 0.1667, 0.4873], ["C", 0.1667, 0.6667, 0.4736], ["C", 0.3333, 0.0, 0.4736], ["C", 0.1667, 0.1667, 0.4736], ["C", 0.3333, 0.5, 0.4736], ["C", 0.5, 0.8333, 0.4736], ["C", 0.5, 0.3333, 0.4736], ["C", 0.6667, 0.6667, 0.4736], ["C", 0.8333, 0.0, 0.4736], ["C", 0.6667, 0.1667, 0.4736], ["C", 0.8333, 0.5, 0.4736], ["C", 0.0, 0.8333, 0.4736], ["C", 0.0, 0.3333, 0.4736], ["Si", 0.1667, 0.6667, 0.4325], ["Si", 0.3333, 0.0, 0.4325], ["Si", 0.1667, 0.1667, 0.4325], ["Si", 0.3333, 0.5, 0.4325], ["Si", 0.5, 0.8333, 0.4325], ["Si", 0.5, 0.3333, 0.4325], ["Si", 0.6667, 0.6667, 0.4325], ["Si", 0.8333, 0.0, 0.4325], ["Si", 0.6667, 0.1667, 0.4325], ["Si", 0.8333, 0.5, 0.4325], ["Si", 0.0, 0.8333, 0.4325], ["Si", 0.0, 0.3333, 0.4325], ["C", 1.0, 0.5, 0.4189], ["C", 0.1667, 0.8333, 0.4189], ["C", 0.0, 0.0, 0.4189], ["C", 0.1667, 0.3333, 0.4189], ["C", 0.3333, 0.6667, 0.4189], ["C", 0.3333, 0.1667, 0.4189], ["C", 0.5, 0.5, 0.4189], ["C", 0.6667, 0.8333, 0.4189], ["C", 0.5, 1.0, 0.4189], ["C", 0.6667, 0.3333, 0.4189], ["C", 0.8333, 0.6667, 0.4189], ["C", 0.8333, 0.1667, 0.4189], ["Si", 1.0, 0.5, 0.3776], ["Si", 0.1667, 0.8333, 0.3776], ["Si", 0.0, 0.0, 0.3776], ["Si", 0.1667, 0.3333, 0.3776], ["Si", 0.3333, 0.6667, 0.3776], ["Si", 0.3333, 0.1667, 0.3776], ["Si", 0.5, 0.5, 0.3776], ["Si", 0.6667, 0.8333, 0.3776], ["Si", 0.5, 1.0, 0.3776], ["Si", 0.6667, 0.3333, 0.3776], ["Si", 0.8333, 0.6667, 0.3776], ["Si", 0.8333, 0.1667, 0.3776], ["C", 0.1667, 0.6667, 0.3639], ["C", 0.3333, 0.0, 0.3639], ["C", 0.1667, 0.1667, 0.3639], ["C", 0.3333, 0.5, 0.3639], ["C", 0.5, 0.8333, 0.3639], ["C", 0.5, 0.3333, 0.3639], ["C", 0.6667, 0.6667, 0.3639], ["C", 0.8333, 0.0, 0.3639], ["C", 0.6667, 0.1667, 0.3639], ["C", 0.8333, 0.5, 0.3639], ["C", 0.0, 0.8333, 0.3639], ["C", 0.0, 0.3333, 0.3639], ["H", 0.1667, 0.6667, 0.3406], ["H", 0.3333, 0.0, 0.3406], ["H", 0.1667, 0.1667, 0.3406], ["H", 0.3333, 0.5, 0.3406], ["H", 0.5, 0.8333, 0.3406], ["H", 0.5, 0.3333, 0.3406], ["H", 0.6667, 0.6667, 0.3406], ["H", 0.8333, 0.0, 0.3406], ["H", 0.6667, 0.1667, 0.3406], ["H", 0.8333, 0.5, 0.3406], ["H", 0.0, 0.8333, 0.3406], ["H", 0.0, 0.3333, 0.3406], ["Si", 0.0044, 0.5, 0.9996], ["Si", 0.1694, 0.8323, 0.0004], ["Si", 0.0008, 0.0029, 0.0002], ["Si", 0.166, 0.3319, 1.0], ["Si", 0.3343, 0.6643, 0.0005], ["Si", 0.3321, 0.1645, 0.0007], ["Si", 0.5019, 0.499, 0.9988], ["Si", 0.6672, 0.8352, 0.001], ["Si", 0.4979, 0.9993, 0.0013], ["Si", 0.6712, 0.3349, 0.9995], ["Si", 0.8367, 0.6688, 0.9983], ["Si", 0.8347, 0.1685, 0.0022], ["C", 0.1686, 0.666, 0.0139], ["C", 0.3335, 0.9994, 0.0144], ["C", 0.1674, 0.1672, 0.0141], ["C", 0.3348, 0.4981, 0.0134], ["C", 0.4999, 0.8331, 0.0141], ["C", 0.5021, 0.333, 0.0129], ["C", 0.6684, 0.6674, 0.0125], ["C", 0.8338, 0.0004, 0.0144], ["C", 0.6663, 0.1667, 0.014], ["C", 0.8367, 0.5022, 0.0128], ["C", 0.0017, 0.8346, 0.0129], ["C", 0.0014, 0.3336, 0.0142], ["Si", 0.1668, 0.6664, 0.0548], ["Si", 0.3333, 0.9998, 0.0551], ["Si", 0.1668, 0.1669, 0.0549], ["Si", 0.3336, 0.4993, 0.0546], ["Si", 0.4997, 0.8331, 0.0551], ["Si", 0.5004, 0.3334, 0.0544], ["Si", 0.667, 0.6666, 0.0543], ["Si", 0.8336, 0.9999, 0.0552], ["Si", 0.6663, 0.1668, 0.055], ["Si", 0.834, 0.5007, 0.0543], ["Si", 0.0001, 0.8333, 0.0544], ["Si", 0.0004, 0.3336, 0.055], ["C", 0.1667, 0.5, 0.0685], ["C", 0.3333, 0.8333, 0.0685], ["C", 0.1667, 1.0, 0.0685], ["C", 0.3333, 0.3333, 0.0685], ["C", 0.5, 0.6667, 0.0685], ["C", 0.5, 0.1667, 0.0685], ["C", 0.6667, 0.5, 0.0685], ["C", 0.8333, 0.8333, 0.0685], ["C", 0.6667, 1.0, 0.0685], ["C", 0.8333, 0.3333, 0.0685], ["C", 0.0, 0.6667, 0.0685], ["C", 0.0, 0.1667, 0.0685], ["Si", 0.1667, 0.5, 0.1097], ["Si", 0.3333, 0.8333, 0.1097], ["Si", 0.1667, 1.0, 0.1097], ["Si", 0.3333, 0.3333, 0.1097], ["Si", 0.5, 0.6667, 0.1097], ["Si", 0.5, 0.1667, 0.1097], ["Si", 0.6667, 0.5, 0.1097], ["Si", 0.8333, 0.8333, 0.1097], ["Si", 0.6667, 1.0, 0.1097], ["Si", 0.8333, 0.3333, 0.1097], ["Si", 0.0, 0.6667, 0.1097], ["Si", 0.0, 0.1667, 0.1097], ["C", 0.1667, 0.6667, 0.1234], ["C", 0.3333, 0.0, 0.1234], ["C", 0.1667, 0.1667, 0.1234], ["C", 0.3333, 0.5, 0.1234], ["C", 0.5, 0.8333, 0.1234], ["C", 0.5, 0.3333, 0.1234], ["C", 0.6667, 0.6667, 0.1234], ["C", 0.8333, 0.0, 0.1234], ["C", 0.6667, 0.1667, 0.1234], ["C", 0.8333, 0.5, 0.1234], ["C", 0.0, 0.8333, 0.1234], ["C", 0.0, 0.3333, 0.1234], ["Si", 0.1667, 0.6667, 0.1646], ["Si", 0.3333, 0.0, 0.1646], ["Si", 0.1667, 0.1667, 0.1646], ["Si", 0.3333, 0.5, 0.1646], ["Si", 0.5, 0.8333, 0.1646], ["Si", 0.5, 0.3333, 0.1646], ["Si", 0.6667, 0.6667, 0.1646], ["Si", 0.8333, 0.0, 0.1646], ["Si", 0.6667, 0.1667, 0.1646], ["Si", 0.8333, 0.5, 0.1646], ["Si", 0.0, 0.8333, 0.1646], ["Si", 0.0, 0.3333, 0.1646], ["C", 1.0, 0.5, 0.1782], ["C", 0.1667, 0.8333, 0.1782], ["C", 0.0, 0.0, 0.1782], ["C", 0.1667, 0.3333, 0.1782], ["C", 0.3333, 0.6667, 0.1782], ["C", 0.3333, 0.1667, 0.1782], ["C", 0.5, 0.5, 0.1782], ["C", 0.6667, 0.8333, 0.1782], ["C", 0.5, 1.0, 0.1782], ["C", 0.6667, 0.3333, 0.1782], ["C", 0.8333, 0.6667, 0.1782], ["C", 0.8333, 0.1667, 0.1782], ["Si", 1.0, 0.5, 0.2194], ["Si", 0.1667, 0.8333, 0.2194], ["Si", 0.0, 0.0, 0.2194], ["Si", 0.1667, 0.3333, 0.2194], ["Si", 0.3333, 0.6667, 0.2194], ["Si", 0.3333, 0.1667, 0.2194], ["Si", 0.5, 0.5, 0.2194], ["Si", 0.6667, 0.8333, 0.2194], ["Si", 0.5, 1.0, 0.2194], ["Si", 0.6667, 0.3333, 0.2194], ["Si", 0.8333, 0.6667, 0.2194], ["Si", 0.8333, 0.1667, 0.2194], ["C", 0.1667, 0.6667, 0.2332], ["C", 0.3333, 0.0, 0.2332], ["C", 0.1667, 0.1667, 0.2332], ["C", 0.3333, 0.5, 0.2332], ["C", 0.5, 0.8333, 0.2332], ["C", 0.5, 0.3333, 0.2332], ["C", 0.6667, 0.6667, 0.2332], ["C", 0.8333, 0.0, 0.2332], ["C", 0.6667, 0.1667, 0.2332], ["C", 0.8333, 0.5, 0.2332], ["C", 0.0, 0.8333, 0.2332], ["C", 0.0, 0.3333, 0.2332], ["H", 0.1667, 0.6667, 0.2565], ["H", 0.3333, 0.0, 0.2565], ["H", 0.1667, 0.1667, 0.2565], ["H", 0.3333, 0.5, 0.2565], ["H", 0.5, 0.8333, 0.2565], ["H", 0.5, 0.3333, 0.2565], ["H", 0.6667, 0.6667, 0.2565], ["H", 0.8333, 0.0, 0.2565], ["H", 0.6667, 0.1667, 0.2565], ["H", 0.8333, 0.5, 0.2565], ["H", 0.0, 0.8333, 0.2565], ["H", 0.0, 0.3333, 0.2565], ["La", 0.2267, 0.6775, 0.7917], ["O", 0.0035, 0.9779, 0.6324], ["O", 0.0747, 0.7376, 0.9087], ["La", 0.0252, 0.8889, 0.7436], ["La", 0.0624, 0.1536, 0.6681], ["La", 0.6799, 0.6525, 0.6687], ["La", 0.4587, 0.4834, 0.7955], ["O", 0.1668, 0.8178, 0.6319], ["O", 0.4979, 0.9969, 0.9646], ["O", 0.6531, 0.4622, 0.8053], ["O", 0.4544, 0.6423, 0.6829], ["O", 0.4888, 0.7231, 0.7876], ["O", 0.9717, 0.5642, 0.8269], ["O", 0.4064, 0.0151, 0.9069], ["O", 0.926, 0.2086, 0.704], ["O", 0.7985, 0.3488, 0.8822], ["La", 0.5346, 0.8838, 0.6624], ["Ga", 0.6627, 0.0116, 0.9499], ["O", 0.0127, 0.4971, 0.9642], ["O", 0.3378, 0.6593, 0.965], ["O", 0.3015, 0.8283, 0.8346], ["La", 0.7143, 0.7323, 0.9253], ["O", 0.8398, 0.6727, 0.9622], ["La", 0.3398, 0.0614, 0.8136], ["O", 0.8958, 0.6338, 0.739], ["Ga", 0.7632, 0.0456, 0.7143], ["La", 0.0845, 0.5569, 0.7214], ["O", 0.3153, 0.3382, 0.6834], ["La", 0.4685, 0.2197, 0.6672], ["O", 0.6672, 0.3298, 0.6332], ["La", 0.8362, 0.3312, 0.6671], ["O", 0.7217, 0.0526, 0.9126], ["O", 0.131, 0.0037, 0.849], ["O", 0.6971, 0.4448, 0.6875], ["La", 0.0833, 0.2605, 0.7814], ["O", 0.2709, 0.2444, 0.9118], ["La", 0.5006, 0.7107, 0.7341], ["O", 0.3083, 0.1549, 0.6325], ["O", 0.667, 0.8502, 0.9648], ["La", 0.8009, 0.3779, 0.7895], ["O", 0.8859, 0.2186, 0.8134], ["O", 0.681, 0.3368, 0.9637], ["Ga", 0.3735, 0.3573, 0.7224], ["O", 0.1473, 0.4897, 0.6771], ["La", 0.3104, 0.785, 0.9277], ["La", 0.6839, 0.4822, 0.857], ["Ga", 0.0313, 0.83, 0.6564], ["O", 0.9915, 0.4957, 0.6304], ["O", 0.7144, 0.8704, 0.6975], ["La", 0.9828, 0.1772, 0.9279], ["O", 0.8558, 0.6845, 0.634], ["O", 0.3245, 0.1522, 0.9653], ["O", 0.4897, 0.0208, 0.6322], ["O", 0.2767, 0.2438, 0.8053], ["La", 0.2734, 0.262, 0.8611], ["O", 0.6921, 0.3142, 0.7439], ["O", 0.4971, 0.7156, 0.9071], ["O", 0.6436, 0.9721, 0.746], ["O", 0.8438, 0.1676, 0.6345], ["La", 0.6941, 0.9773, 0.7961], ["O", 0.6433, 0.923, 0.8473], ["La", 0.0177, 0.4016, 0.8545], ["O", 0.9276, 0.9491, 0.9084], ["La", 0.3327, 0.4829, 0.9309], ["La", 0.8795, 0.514, 0.93], ["O", 0.0553, 0.6884, 0.68], ["O", 0.1797, 0.8337, 0.965], ["La", 0.887, 0.9671, 0.8597], ["Ga", 0.7166, 0.4808, 0.7274], ["O", 0.2079, 0.5488, 0.8895], ["O", 0.286, 0.418, 0.7488], ["O", 0.0397, 0.938, 0.6892], ["Ga", 0.1433, 0.6337, 0.6519], ["La", 0.4961, 0.2577, 0.9304], ["O", 0.4897, 0.4999, 0.6346], ["O", 0.2274, 0.4917, 0.8212], ["O", 0.2195, 0.9196, 0.7719], ["O", 0.0291, 0.2075, 0.8748], ["O", 0.648, 0.495, 0.9096], ["La", 0.1381, 0.9718, 0.9315], ["O", 0.8271, 0.1646, 0.9662], ["O", 0.2999, 0.7345, 0.7377], ["O", 0.374, 0.1855, 0.7211], ["La", 0.0738, 0.7671, 0.8587], ["O", 0.1795, 0.3448, 0.6323], ["O", 0.4737, 0.504, 0.8491], ["La", 0.4208, 0.6861, 0.8575], ["O", 0.319, 0.6631, 0.6333], ["O", 0.038, 0.4604, 0.7681], ["Ga", 0.3165, 0.4882, 0.6594], ["O", 0.4807, 0.2206, 0.8565], ["O", 0.1583, 0.3288, 0.9643], ["La", 0.6034, 0.0979, 0.874], ["O", 0.9309, 0.0081, 0.7718], ["O", 0.8357, 0.7323, 0.8642], ["O", 0.5637, 0.5169, 0.7329], ["O", 0.5669, 0.1075, 0.7921], ["O", 0.5047, 0.4974, 0.9629], ["La", 0.4864, 0.0749, 0.7425], ["O", 0.6109, 0.0963, 0.6927], ["O", 0.6672, 0.8224, 0.6331], ["O", 0.9987, 0.0126, 0.9646]]}, "definitions": "The barrier for holes is the channel's valence edge less the insulator's, and that for electrons is the insulator's conduction edge less the channel's. By our own rule, the glass's valence edge passes over one filled level for every 20 anions, which in oxides usually puts it 0.2 to 0.7 eV under the highest, and with nitrogen can put it further. Its conduction edge passes over up to as many empty levels that are spread over fewer than ten atoms.", "run_times": ["r²SCAN and HSE06 on the channel's crystal (8 atoms): 8 s on 16 vCPUs (Intel Xeon).", "melt, quench and vibrations of the glass with PET-MAD, 6 runs (100 atoms): 1,781 to 2,441 s each on 4 vCPUs (AMD EPYC).", "r²SCAN relaxation of the glass in the DFT code, 6 runs (100 atoms): 227 to 1,000 s each on 16 vCPUs (AMD EPYC, Intel Xeon).", "levels of the glass in the DFT code, once with HSE06 and twice with dielectric-dependent PBE0, 6 runs (100 atoms): 299 to 609 s each on 16 vCPUs (AMD EPYC).", "melt and quench of the insulator on the channel with PET-MAD, 10 runs (270 atoms): 786 to 2,167 s each on 16 vCPUs (AMD EPYC, Intel Xeon).", "r²SCAN relaxation of the stack in the DFT code, 10 runs (366 atoms): 319 to 1,070 s each on 16 vCPUs (AMD EPYC, Intel Xeon)."]}